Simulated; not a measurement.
{"formula": "YCu9Si2", "space_group": "I4_1/amd", "property": "optical response and colour of a metal", "method": {"name": "r²SCAN", "program": "dft", "known_error": "In our tests on 21 metals, its reflectance near 633 nm missed the measured one by 4 percentage points in the median, but by 19 to 28 in copper, TiN and AuAl₂, and in an earlier test by 38 in VN."}, "notes": ["The spectrum is that of independent particles, without local fields or spin–orbit coupling. The free electrons' damping isn't calculated, but taken as 0.1 eV. The transitions between bands are smeared by 0.1 eV, and their lifetimes, which would smooth peaks and dips, are left out.", "A reflectance is a flat surface's at normal incidence, and the colour is that of its mirror reflection in daylight. They and ε are means over polarisations. The film is free-standing and has that mean ε, and the sunlight is AM1.5G. The sphere is far smaller than the wavelength, and a value for a range is a mean over photon energy.", "r²SCAN puts the filled d bands of Cu too high, so any transitions from them begin too low, in a true metal by some tenths of an eV.", "The lowest plasmon is taken as the first energy at which ε₁ rises through zero with an ε₂ under 2, or under 5 if that zero is sharp. The strongest peak of energy loss can lie far higher. Over 8 eV ε₁ often grazes zero, so the plasmon can be many eV wide, and another zero could have counted. Its energy hasn't been tested against measurement."], "values": {"unscreened_plasma_energy_of_free_electrons_eV": 4.02, "least_unscreened_plasma_energy_over_polarisations_eV": 3.93, "polarisation_of_plasmon_and_onset": "none, as they are those of the mean ε", "lowest_plasmon_eV": 15.32, "interband_onset_eV": null, "reflectance_percent": {"450 nm": 52, "550 nm": 54, "633 nm": 59, "650 nm": 59}, "permittivity_at_633_nm": {"ε1": -6.4, "ε2": 16}, "interband_ε2": {"0.5 eV": 125, "0.75 eV": 52, "1 eV": 36, "1.25 eV": 25, "1.5 eV": 16, "2 eV": 15, "3 eV": 12, "5 eV": 7.1}, "plasmonic_quality_−ε1/ε2_at_633_nm": 0.39, "colour_CIELAB": {"L*": 79, "a*": 3, "b*": 3, "C*": 4}, "sunlight_absorbed_by_an_opaque_piece_percent": 34, "daylight_through_a_10_nm_film_percent": 30, "width_of_hyperbolic_range_eV": 0.0, "absorption_of_a_small_sphere_in_water_um2_per_um3": {"400 to 700 nm": 19, "700 to 1350 nm": 5.2}, "mean_interband_ε2_from_800_to_2500_nm": 43}, "structure": {"origin_choice": 2, "cell": {"a": 9.92, "c": 6.385}, "sites": [["Y", "4a", 0, 0.75, 0.125], ["Cu", "4b", 0, 0.25, 0.375], ["Cu", "32i", 0.1226, 0.0445, 0.1861], ["Si", "8d", 0, 0, 0.5]], "relaxed_in": "r²SCAN", "starting_structure": "a calculated one from the Alexandria database"}, "ground_state": {"method": "r²SCAN", "program": "dft", "energy_above_hull_meV_per_atom": 41, "magnetic_order": "none"}, "notes_on_the_results": {"notes": ["The free electrons' plasma energy is 4.02 eV (4.1 across c and 3.9 along c). With the transitions between bands, the lowest plasmon lies at 15.32 eV, where the mean ε₁ rises through zero and ε₂, with the free electrons' part, is 1.1.", "The mean ε₂ of the transitions between bands is already over 1 at 0.3 eV, the lowest energy that is looked at, so no onset is given. A clear window, in which it stays under 1 just above the plasmon, is looked for only where the plasmon lies under 5 eV.", "The absorption of a small sphere of it in water has no strong, clear peak between 0.5 and 5 eV, but rises to 71 μm² per μm³ by 5 eV. The sphere's plasmon needs ε₁ near −3.5 and a small ε₂.", "From 3.79 eV to 3.85 eV, ε₁ is negative for one polarisation and positive for another. But to count as hyperbolic it has to be larger in size than ε₂ in both, and no such range is 0.05 eV wide. Within that stretch it comes nearest at 3.80 eV, where ε is −1.7 + 9.3i across c and 0.07 + 7.7i along c."]}, "run_times": {"this_property": ["r²SCAN single point with independent-particle optics (24 atoms, 180 k-points, 90-point k-mesh for the optics, 303 bands, k·p interpolation between the k-points): 4.9 min on 4 vCPUs (Intel Xeon)."]}}